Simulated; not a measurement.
{"formula": "Y2RuAg", "space_group": "P4/mmm", "property": "electric field gradients and quadrupole couplings", "method": {"name": "r²SCAN", "program": "dft", "known_error": "In our tests on 74 crystals, 83 quadrupole couplings of various elements lay typically 10% from the measured ones, and within 25% four times in five, though small ones can be far off."}, "notes": ["The gradients are for atoms at rest. Vzz is the tensor's principal value of largest size. A coupling is the size of eQVzz/h, for the isotope's tabulated quadrupole moment Q (Stone, IAEA, INDC(NDS)-0833, 2021)."], "caution": "Some of these results are doubtful; see the notes after them.", "structure": {"cell": {"a": 4.933, "c": 3.52}, "sites": [["Y", "2e", 0, 0.5, 0.5], ["Ru", "1a", 0, 0, 0], ["Ag", "1c", 0.5, 0.5, 0]], "relaxed_in": "r²SCAN", "starting_structure": "a calculated one from the Open Quantum Materials Database"}, "values": {"sites": {"Y": {"Vzz_1e21_V_per_m2": 4.06, "asymmetry": 0.66}, "Ru": {"Vzz_1e21_V_per_m2": -6.59, "asymmetry": 0.0, "Vzz_axis": "along c", "isotope": "101Ru", "quadrupole_coupling_size_MHz": 73.3, "highest_NQR_line_MHz": 22.0}, "Ag": {"Vzz_1e21_V_per_m2": 1.81, "asymmetry": 0.0}}}, "ground_state": {"method": "r²SCAN", "program": "dft", "energy_above_hull_meV_per_atom": 81, "magnetic_order": "none"}, "notes_on_the_results": {"notes": ["By Löwdin's projections, Ru's d orbitals hold 7.59 electrons, and dxy + dx²−y² − (dxz + dyz)/2 − dz² is +0.01, with z along the axis of Vzz. These counts move charge from anions to cations, so they compare only between sites with like neighbours, and to about 0.03 electron. A positive imbalance makes Vzz more positive, but uneven p orbitals, which aren't counted, often outweigh it.", "At Y and Ag, a coarser mesh of k-points may change the gradient by up to a quarter, or by 0.04 × 10²¹ V/m² where it is small.", "The remaining notes are on the crystal's structure and ground state.", "The crystal lies 81 meV per atom above another structure of this formula, one from OQMD in space group P4/mmm too but with its atoms arranged differently."]}, "run_times": {"this_property": ["r²SCAN single point with electric field gradients (4 atoms, 11,264 k-points): 15 s on 16 vCPUs (Intel Xeon).", "r²SCAN single point with electric field gradients (4 atoms, 4,608 k-points): 41 s on 4 vCPUs (Intel Xeon).", "r²SCAN single point (4 atoms, 2,400 k-points): 29 s on 4 vCPUs (Intel Xeon).", "Together these used 8.7 vCPU-minutes."]}}